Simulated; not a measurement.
{"formula": "LiPbRu2O8", "space_group": "C2/m", "property": "orbital make-up of the electronic states", "method": {"name": "r²SCAN, with Löwdin's projections of the states", "program": "our DFT code", "known_error": "In our tests on 61 crystals, our DFT code and VASP agreed within 0.05 eV on a centre and 1 point on a share nine times in ten, but another choice of orbitals often changes a share by 10 to 60% of itself, and typically moves a centre by 0.1 eV, or by 0.3 for an early metal's d and 0.7 for a metal's p."}, "notes": ["Our DFT code projects the states on free atoms' orbitals, made orthogonal by Löwdin's method, and our own script averages over energy, so counts and shares are approximate.", "A shell's centre is the mean energy of the middle 80% of its filled states, over all its element's atoms, and its marks are the means around their 10% and 90% points. Its count includes its share of the bonds, so a formally empty shell has one too.", "What a shell has below the lowest energy that is counted, as in the 2s bands of N, O and F, is left out, so its count can be short.", "Energies are from the Fermi level, and states are counted down to −12 eV, or −17 for Pb 6s. A shell may have gaps between its marks, so its centre is a mean and needn't be a level. Weight in a distant band can pull a mark far out, and the centre too.", "Densities of states are of both spins, and are converged to about 5%, except beside narrow peaks and in dips. Those at the Fermi level are averaged over about 0.1 eV, so beside a steep edge they take in its tail.", "The rest of the states lies in shells that aren't named, such as most elements' outer s, or in no orbital, as between the atoms. Most metals' empty p shells aren't projected on, so their neighbours' counts and shares take in part of that weight.", "These states are calculated without spin–orbit coupling, which would split Pb 6p.", "The remaining notes are on the crystal's structure and ground state.", "Without a U, r²SCAN can turn an insulating oxide or halide with moments into a metal.", "The magnetic orders were compared without spin–orbit coupling, which is strong on Ru, and can change which is lowest.", "r²SCAN can give a metal moments that are too large, or that the real one lacks, and can choose the wrong order."], "structure": {"cell": {"a": 8.59, "b": 5.871, "c": 7.191, "beta": 91.94}, "sites": [["Li", "2a", 0, 0, 0], ["Pb", "2c", 0, 0, 0.5], ["Ru", "4i", 0.3702, 0, 0.22], ["O", "4i", 0.2339, 0, 0.0408], ["O", "4i", 0.2855, 0, 0.4396], ["O", "8j", 0.0171, 0.2491, 0.7805]], "relaxed_in": "r²SCAN", "starting_structure": "a calculated one from the Alexandria database"}, "values": {"filled_shells": {"Pb 6s": {"electrons_per_atom": 1.8, "centre_eV": -6.65, "lower_mark_eV": -8.9, "upper_mark_eV": -2.0}, "Pb 6p": {"electrons_per_atom": 0.8, "centre_eV": -4.97, "lower_mark_eV": -7.3, "upper_mark_eV": -1.3}, "Ru 4d": {"electrons_per_atom": 5.3, "centre_eV": -6.32, "lower_mark_eV": -7.3, "upper_mark_eV": -1.9}, "O 2p": {"electrons_per_atom": 4.7, "centre_eV": -4.21, "lower_mark_eV": -7.0, "upper_mark_eV": -2.2}}, "states_at_the_fermi_level_per_eV_per_atom": 0.21, "mean_states_per_eV_per_atom_in_ranges_from_the_fermi_level": {"−1.5 to 0 eV": 0.17, "−0.3 to 0 eV": 0.44, "0 to 0.3 eV": 0.22, "0 to 1.5 eV": 0.28}, "shares_at_the_fermi_level_percent": {"O 2p": 58, "Ru 4d": 37, "Pb 6p": 2, "Pb 6s": 1, "the rest": 2}, "states_at_the_fermi_level_per_eV_per_atom_of_its_element": {"Pb 6s": 0.025, "Pb 6p": 0.043, "Ru 4d": 0.46, "O 2p": 0.18}}, "ground_state": {"method": "r²SCAN", "program": "our DFT code", "energy_above_hull_meV_per_atom": 99, "magnetic_order": "ferromagnetic"}, "notes_on_the_results": {"notes": ["Within 1.5 eV of the Fermi level the density of states, per eV and atom and averaged over about 0.1 eV, is highest (0.62) at +1.00 eV. It stays above half of that from +0.68 to +1.18 eV. Unaveraged, it is under 0.002, as in a gap or a very light band, from about −1.48 to −0.93 eV."]}, "run_times": {"this_property": ["Our DFT code, r²SCAN single point with density of states (12 atoms, 320 k-points, 1,764-point k-mesh for the density of states, spin-polarised): 82 s on 16 vCPUs (Intel Xeon)."]}}